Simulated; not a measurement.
{"formula": "Ca2ZnAsP", "space_group": "Cmc2_1", "property": "Pockels effect", "method": {"name": "r²SCAN perturbation theory for χ⁽²⁾, the Raman tensors, the Born charges and the vibrations at Γ, in a clamped cell at 0 K and at low optical frequency", "program": "The DFT code, with our own scripts for combining those by Veithen, Gonze and Ghosez's formula", "known_error": "In our tests on three crystals whose gaps in r²SCAN are under 1.5 eV, CdSe's r was 0.9 times the measured one, GaAs's 1.4 times, and CuCl's had the wrong sign."}, "notes": ["r is in Voigt's notation, with x, y and z along a, b and c. Symmetry gives the entries that aren't listed, and all change sign in the inverted crystal.", "Each largest value is over all polarisations of the light and directions of the field. The field's sense, which isn't given, is the one that makes r positive, and its parts' signs follow that.", "A field E changes the refractive index n by −n³rE/2.", "The remaining notes are on the crystal's structure and ground state.", "The gap in r²SCAN is typically 20 to 30% too narrow, by our tests."], "structure": {"cell": {"a": 4.108, "b": 15.558, "c": 7.16}, "sites": [["Ca", "4a", 0, 0.0335, 0], ["Ca", "4a", 0, 0.2079, 0.3452], ["Zn", "4a", 0, 0.4044, 0.1561], ["As", "4a", 0, 0.4347, 0.7932], ["P", "4a", 0, 0.169, 0.7381]], "relaxed_in": "r²SCAN", "starting_structure": "a calculated one from the Open Quantum Materials Database"}, "values": {"largest_r_pm_per_V": 0.62, "largest_n3r_pm_per_V": 15.7, "largest_n3r_over_the_permittivity_along_the_field_pm_per_V": 0.96, "of_the_largest_r": {"light_polarised": "along b", "field": "along c", "electrons_part_pm_per_V": 0.23, "ions_part_pm_per_V": 0.39, "clamped_permittivity_along_the_field": 16.4, "vibrations_that_give_most": [{"frequency_cm-1": 176, "part_pm_per_V": 0.54, "kinetic_energy": "48% on As and 37% on Ca"}, {"frequency_cm-1": 204, "part_pm_per_V": -0.35, "kinetic_energy": "72% on Ca and 26% on As"}, {"frequency_cm-1": 107, "part_pm_per_V": 0.32, "kinetic_energy": "49% on Zn, 31% on Ca and 14% on As"}]}, "r_pm_per_V": {"r23": 0.62, "r51": -0.46, "r42": -0.17, "r13": -0.14, "r33": 0.09}, "electrons_parts_pm_per_V": {"r23": 0.23, "r51": -0.27, "r42": 0.22, "r13": -0.27, "r33": 0.92}, "ions_parts_pm_per_V": {"r23": 0.39, "r51": -0.19, "r42": -0.39, "r13": 0.13, "r33": -0.82}, "refractive_indices_for_light_polarised": {"along a": 2.982, "along b": 2.943, "along c": 2.974}}, "ground_state": {"method": "r²SCAN", "program": "dft", "energy_above_hull_meV_per_atom": 0, "magnetic_order": "none"}, "notes_on_the_results": {"notes": ["The electrons' response keeps r²SCAN's own gap, which is about 1.2 eV on its k-mesh, though a mesh can miss the band edges. The cell is clamped, as above its acoustic resonances, so the part that a piezoelectric strain adds is left out.", "The product n³r is largest for about the same light and field as r.", "The ratio of n³r to the clamped permittivity along the field is largest for about the same light and field as r."]}, "run_times": {"this_property": ["r²SCAN DFPT Raman tensors and χ⁽²⁾ with their ground state (10 atoms, 48 k-points, 384-point k-mesh for the density and further k-points of its own for the field's response): 7.4 min on 16 vCPUs (AMD EPYC).", "r²SCAN DFPT Γ-point phonons, permittivity and Born charges with their ground state (10 atoms, 144 k-points, further k-points of its own for the field's response): 68 s on 16 vCPUs (AMD EPYC).", "Together these used 2.3 vCPU-hours."]}}